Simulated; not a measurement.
{"formula": "Rb2Pd3Se4", "space_group": "Fddd", "property": "surface energy and band edges", "of": {"face": "(0 0 1)", "termination": "Rb, with 2 Se at 0.36 Å beneath it as cut"}, "method": {"name": "r²SCAN+rVV10 on a slab, with HSE06 for the band edges that are marked so", "program": "dft", "known_error": "In our tests on ten faces, ionisation energies were on average 0.4 eV off in HSE06 and 0.8 in r²SCAN, and up to 1.1 and 1.7 too low (MgO), and seven faces' affinities 0.3 and 0.4 eV off on average, and up to 0.9 and 1.2; the surface energy is untested."}, "notes": ["The cut breaks 11.4 Rb–Se (3.56 Å) bonds per nm², for the two new faces together.", "The slab is bare and stoichiometric. A learned potential (PET-OMat) chose its cut and starting positions, from which r²SCAN+rVV10 relaxed it, with its middle held. A reconstruction may have been missed."], "caution": "The crystal's structure or ground state is in some doubt; see the notes after the results.", "values": {"surface_energy_J_per_m2": 0.19, "ionisation_energy_eV": 3.76, "electron_affinity_eV": 2.71, "ionisation_energy_hse06_eV": 4.05, "electron_affinity_hse06_eV": 2.43, "gap_at_face_eV": 1.04, "tensile_surface_stress_averaged_over_directions_N_per_m": 0.2, "outer_atoms_move_out_from_slab_middle_A": {"Rb": 0.04}}, "structure": {"origin_choice": 2, "cell": {"a": 6.36, "b": 11.051, "c": 26.861}, "sites": [["Rb", "16g", 0.125, 0.125, 0.5502], ["Pd", "8a", 0.125, 0.125, 0.125], ["Pd", "16g", 0.125, 0.125, 0.3746], ["Se", "32h", 0.1217, 0.2914, 0.0637]], "relaxed_in": "r²SCAN+rVV10", "starting_structure": "a calculated one from the Materials Project", "slab": {"atoms": 36, "thickness_A": 26.9, "surface_cell": {"a": 6.36, "b": 6.38, "gamma": 60.1}}}, "ground_state": {"method": "r²SCAN+rVV10", "program": "dft", "energy_above_hull_meV_per_atom": 0, "magnetic_order": "none"}, "notes_on_the_results": {"notes": ["The remaining notes are on the crystal's structure and ground state.", "At its size, the gap in r²SCAN+rVV10 is typically 20 to 40% too narrow, by our tests, and can be under half the real one."]}, "run_times": {"this_property": ["The learned potential PET-OMat, first guess at the structure, which DFT may not use (18 atoms): 13 s on 4 vCPUs (Intel Xeon).", "The learned potential PET-OMat, screening and relaxations of candidate slabs (at most 128 atoms, 14 faces): 6.6 min on 16 vCPUs (AMD EPYC).", "r²SCAN+rVV10 relaxation in a fixed cell, 2 runs (9 k-points, cell with vacuum): 10 s (36 atoms, 2 steps) and 25 s (18 atoms, 5 steps) on 16 vCPUs.", "r²SCAN+rVV10 single point, 3 runs (18 atoms): from 23 s (4 k-points, cell with vacuum) to 57 s (16 k-points, cell with vacuum) on 4 vCPUs (Intel Xeon), summing to 2.0 min.", "r²SCAN+rVV10 single point (36 atoms, 16 k-points, cell with vacuum): 16 s on 16 vCPUs (AMD EPYC).", "r²SCAN+rVV10 single point with band energies (36 atoms, 16 k-points, bands at 20 k-points, cell with vacuum): 84 s on 16 vCPUs (Intel Xeon).", "r²SCAN+rVV10 single point with band energies, 2 runs (18 atoms, bands at 1 k-point): 26 s (15 k-points) and 52 s (50 k-points) on 4 vCPUs (Intel Xeon).", "HSE06 single point with band energies (18 atoms, 50 k-points, bands at 4 k-points): 45 s on 32 vCPUs (Intel Xeon).", "HSE06 single point (18 atoms, 4 k-points, cell with vacuum): 31 s on 16 vCPUs (Intel Xeon).", "Together these used 3.1 vCPU-hours."]}}